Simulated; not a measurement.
{"formula": "CuZn2Ga8", "space_group": "C2/m", "property": "relaxed structure and formation energy", "method": {"name": "r²SCAN", "program": "dft", "known_error": "On alloys and other crystals with few anions or none in our tests, it missed measured formation enthalpies by 0.05 eV per atom and volumes by 1.5% on average. Its competing phases and elements may have used any of our builds. Put on one zero, their energies agreed within 0.13 meV per atom in nine of ten, but about one magnetic run in fifty ended in another state."}, "notes": ["A learned potential took the relaxation's first steps, and DFT finished it. No distortion of lower symmetry was looked for, except any that an order of spins or orbitals brings, so the crystal may be unstable against one.", "The hull is built from a list of measured and predicted phases of these elements, in the same method. Most of those were relaxed by a learned potential and then loosely by DFT, which in a few left the potential's cell as it was.", "In our tests the cohesive energies of 22 transition metals missed by 0.4 eV per atom on average, and a compound carries its elements' errors in proportion.", "The states at the Fermi level are averaged over about 0.1 eV.", "A label such as Ga1 counts that element's sites, in the structure's order.", "The formation energy is relative to fcc Cu, hcp Zn and α-Ga.", "Our list of phases has no other structure of this formula, so none was compared."], "structure": {"cell": {"a": 10.54, "b": 8.078, "c": 4.633, "beta": 101.72}, "sites": [["Cu", "2a", 0, 0, 0], ["Zn", "4i", 0.1223, 0, 0.5447], ["Ga", "4i", 0.2419, 0, 0.1146], ["Ga", "4i", 0.3731, 0, 0.6797], ["Ga", "8j", 0.0686, 0.2802, 0.7899]], "relaxed_in": "r²SCAN", "before_relaxation": {"source": "a calculated one from the Alexandria database", "space_group": "C2/m", "cell": {"a": 10.615, "b": 8.065, "c": 4.9, "beta": 103.39}, "sites": [["Cu", "2a", 0, 0, 0], ["Zn", "4i", 0.124, 0, 0.5258], ["Ga", "4i", 0.2435, 0, 0.0992], ["Ga", "4i", 0.3749, 0, 0.6723], ["Ga", "8j", 0.0668, 0.2773, 0.7921]]}}, "values": {"formation_energy_eV_per_atom": 0.062, "energy_above_hull_meV_per_atom": 94, "cohesive_energy_eV_per_atom": 2.62, "band_gap_eV": 0.0, "states_at_fermi_level_per_eV_per_atom": 0.26, "unenhanced_sommerfeld_coefficient_mJ_per_K2_per_mol_of_atoms": 0.6, "density_g_per_cm3": 6.47, "volume_Å3_per_atom": 17.56, "magnetic_order": "none", "dimensions_of_bonding": 3, "is_polar": false, "nearest_neighbours_Å": {"Cu–Ga": 2.5, "Zn–Zn": 2.53, "Zn–Ga": 2.57}, "neighbours": {"Cu": "6 Ga (2 at 2.50 and 4 at 2.62 Å) and 4 Zn (2 at 2.59 and 2 at 2.69 Å)", "Zn": "1 Zn at 2.53 Å, 5 Ga at 2.57 to 2.68 Å and 2 Cu at 2.59 and 2.69 Å", "Ga1": "1 Cu at 2.50 Å, 2 Zn at 2.57 and 2.68 Å and 6 Ga (4 at 2.64 to 2.70 and 2 at 3.10 Å)", "Ga2": "1 Zn at 2.59 Å and 8 Ga at 2.67 to 2.99 Å", "Ga3": "1 Cu at 2.62 Å, 7 Ga at 2.64 to 3.10 Å and 1 Zn at 2.64 Å"}, "lowest_mixture_of_other_formulas": [{"formula": "Ga", "share_of_atoms": 0.722}, {"formula": "Cu17Zn35", "space_group": "P1", "share_of_atoms": 0.27, "formation_energy_eV_per_atom": -0.115, "structure_is_from": "the Materials Project"}, {"formula": "CuGa2", "space_group": "Fm-3m", "share_of_atoms": 0.008, "formation_energy_eV_per_atom": -0.099, "structure_is_by_analogy": true}], "energy_above_that_mixture_meV_per_atom": 94}, "notes_on_the_results": {"notes": ["The CuGa₂ in the mixture lies 21 meV per atom below a measured form, which is in space group P4/mmm (COD 1524302).", "No moments survive from a start with parallel spins."]}, "run_times": {"relaxation_and_ground_state": ["The learned potential PET-MAD, first guess at the structure, which DFT may not use (11 atoms): 18 s on 4 vCPUs (AMD EPYC).", "r²SCAN single point, 2 runs (11 atoms): 8 s (192 k-points, light settings) and 12 s (54 k-points, spin-polarised) on 4 vCPUs (AMD EPYC).", "r²SCAN single point, 2 runs (11 atoms): 9 s (192 k-points, spin-polarised, light settings) and 24 s (432 k-points) on 16 vCPUs (Intel Xeon).", "r²SCAN relaxation, 2 runs (11 atoms): 17 s (216 k-points, 6 steps) and 29 s (432 k-points, 5 steps) on 16 vCPUs (Intel Xeon).", "r²SCAN single point with band energies (11 atoms, 252 k-points, bands at 326 k-points): 27 s on 16 vCPUs (Intel Xeon).", "Together these used 31 vCPU-minutes."]}}